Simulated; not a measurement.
{"formula": "C12H28Cs2MgN12O22", "space_group": "P-1", "property": "spin–orbit splittings at the band edges", "method": {"name": "r²SCAN with spin–orbit coupling", "program": "dft", "known_error": "In our tests on 11 semiconductors with no atom heavier than tellurium, r²SCAN's split-off energies were typically 5% under the measured ones (in Carrier and Wei, arXiv:cond-mat/0403409), while its gaps are usually too narrow, and its spin splittings have had only one test against measurement (Sakano et al., arXiv:1205.3005)."}, "notes": ["The bands, and so the gap, were made self-consistent with spin–orbit coupling, with no atom moved.", "The crystal has an inversion, which with time reversal keeps every level twofold, so no band's spins are split.", "Coordinates of k are in the reciprocal axes of the conventional cell.", "The remaining notes are on the crystal's structure and ground state.", "The gap in r²SCAN+rVV10 is typically 20 to 30% too narrow, by our tests."], "structure": {"cell": {"a": 6.524, "b": 11.537, "c": 11.722, "alpha": 113.57, "beta": 102.69, "gamma": 103.17}, "sites": [["Cs", "2i", 0.1657, 0.9484, 0.3321], ["Mg", "1a", 0, 0, 0], ["C", "2i", 0.236, 0.4773, 0.8578], ["C", "2i", 0.2393, 0.4775, 0.4511], ["C", "2i", 0.2448, 0.4776, 0.2545], ["C", "2i", 0.3319, 0.6909, 0.4474], ["C", "2i", 0.338, 0.6878, 0.8488], ["C", "2i", 0.3533, 0.6941, 0.052], ["O", "2i", 0.0155, 0.1291, 0.1882], ["O", "2i", 0.141, 0.1603, 0.971], ["O", "2i", 0.1593, 0.1933, 0.5518], ["O", "2i", 0.1813, 0.3538, 0.8069], ["O", "2i", 0.2176, 0.4199, 0.1332], ["O", "2i", 0.2109, 0.4204, 0.5198], ["O", "2i", 0.2728, 0.9846, 0.714], ["O", "2i", 0.3139, 0.0023, 0.0831], ["O", "2i", 0.3646, 0.7438, 0.7792], ["O", "2i", 0.3928, 0.7565, 0.1738], ["O", "2i", 0.3754, 0.8139, 0.5002], ["N", "2i", 0.2112, 0.4089, 0.3217], ["N", "2i", 0.2601, 0.548, 0.7888], ["N", "2i", 0.2771, 0.555, 0.9895], ["N", "2i", 0.301, 0.6167, 0.5118], ["N", "2i", 0.3084, 0.6167, 0.3177], ["N", "2i", 0.3867, 0.7595, 0.9809], ["H", "2i", 0.0846, 0.2291, 0.237], ["H", "2i", 0.1058, 0.8976, 0.7811], ["H", "2i", 0.1603, 0.2542, 0.5136], ["H", "2i", 0.1566, 0.2527, 0.033], ["H", "2i", 0.1902, 0.2528, 0.6451], ["H", "2i", 0.2375, 0.497, 0.689], ["H", "2i", 0.2921, 0.1678, 0.9688], ["H", "2i", 0.2559, 0.5053, 0.0451], ["H", "2i", 0.2982, 0.921, 0.6386], ["H", "2i", 0.3206, 0.6661, 0.6111], ["H", "2i", 0.3396, 0.6683, 0.2652], ["H", "2i", 0.3618, 0.9241, 0.048], ["H", "2i", 0.3962, 0.0704, 0.7525], ["H", "2i", 0.4471, 0.0847, 0.1348]], "relaxed_in": "r²SCAN+rVV10", "starting_structure": "a measured one from the Crystallography Open Database"}, "values": {"r²SCAN_gap_without_the_coupling_eV": 5.06, "r²SCAN_gap_with_the_coupling_eV": 5.06, "valence_top_at": "zone-boundary point k = (−0.5, 0.5, 0.5)", "conduction_bottom_at": "zone-boundary point k = (0.5, 0, 0)", "valence_spin_splitting_meV": 0, "valence_spin_splitting_coefficient_α_eV_Å": 0, "conduction_spin_splitting_meV": 0, "conduction_spin_splitting_coefficient_α_eV_Å": 0}, "ground_state": {"method": "r²SCAN+rVV10", "program": "dft", "energy_above_hull_meV_per_atom": 19, "magnetic_order": "none"}, "notes_on_the_results": {"notes": ["Without the coupling, neither edge is a threefold level that lies clear of the other bands, so no split-off energy is given."]}, "run_times": {"this_property": ["r²SCAN single point, 2 runs (77 atoms): 12 s (16 k-points) and 16 s (60 k-points) on 16 vCPUs (AMD EPYC).", "r²SCAN single point with band energies, 2 runs (77 atoms, 16 k-points): 28 s (bands at 45 k-points) and 42 s (bands at 82 k-points) on 16 vCPUs (AMD EPYC).", "r²SCAN+SOC single point with band energies (77 atoms, 16 k-points, with a search for the band edges over many further k-points): 42 s on 16 vCPUs (AMD EPYC).", "Together these used 37 vCPU-minutes."]}}